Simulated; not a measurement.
{"material": "Re₃B on AlGaN₂(0001)", "family": "contacts to nitride semiconductors", "design": {"semiconductor": "AlGaN2", "face": "(0001)", "contact": "Re3B"}, "name": "Re₃B on AlGaN₂(0001)", "semiconductor": "AlGaN2", "semiconductor_face": "(0001)", "contact": "Re3B", "contact_structure": "relaxed from COD 1511311", "contact_space_group": "Cmcm", "spin": "none, so any magnetic order is left out", "terminating_element": null, "segregated_element": null, "method": "Periodic cells of alternating semiconductor and contact, each with two interfaces and its own orientation of the contact, which takes the strain. The learned potential PET-MAD chose each cell's endings and arrangement. Our DFT code then relaxed all but the semiconductor's middle in r²SCAN (PAW, 480 eV). A barrier joins r²SCAN's Fermi level to the bulk's HSE06 band edges through the electrostatic potential in that middle, with spin–orbit coupling in the valence edge. It is the named face's, and the interface energy is the mean of that face's and the opposite one's. The interface energy is against the bulk semiconductor and the strained contact, whose strain energy is the learned potential's, at the chemical potentials given, which are in the middle of any range that is left free, and against the pure element for any added atoms. That with no reservoir has each cell at the potentials that favour it least, of those that the two crystals allow with the difference between the two mixed elements held as given. A relaxation has settled once its forces are under 0.12 eV/Å and the next step promises under 0.03 eV, or once they are under 0.35 eV/Å and two steps have gained under 0.03 eV.", "check_against_measurements": {"summary": "This method failed its comparison with measurements on such contacts. Against published electron barriers of 13 contacts on GaN and AlN, it was 1.16 eV off (root mean square), though studies of n-type and p-type layers differ by more than that among themselves. Within one study, the difference between two contacts was 1.00 eV off, which is worse than the 0.42 eV of predicting none. AlGaN₂, BN, most compounds and interface energies are unchecked. That comparison came before the search was made to favour stoichiometric faces, and a rerun of most of its cases was still worse than predicting none. The calculated gaps of GaN and AlN are 3.15 and 5.61 eV, against a measured 3.43 (Liu et al., MRS Proceedings) and 6.02 (Physical Review B 82, 075208, 2010). So these values are this method's, and aren't known to be a real contact's.", "properties": {}}, "notes": ["with one cell, the barrier is that of the arrangement found, and another search could give a different one", "across this face the ordered alloy is a stack of pure planes, and each face is tried with only three of its four endings, so which parent compound's layer the contact meets, and a surplus of up to a plane, needn't be a preference", "on this polar face the barrier is rough, as the potential's slope in the semiconductor's middle is followed in a straight line to the face", "every interface is clean and at 0 K; the search lets the outer 3 to 4 Å of each crystal mix, which for a reactive metal can take up most or all of the contact, as that may be only 11 Å thick", "the search is short and can miss the lowest arrangement, and the barriers have no image lowering or band bending", "the k-mesh is shifted to leave out the zone's centre, so states at a band's very edge aren't sampled; a negative barrier means that the Fermi level lies in the band, and its size is rough", "VASP supplied the band edges' small steps from the k-mesh to the true extrema, and the spin–orbit shift", "the two mixed elements' chemical potentials differ as the energies of formation of AlN and GaN do, or as nearly as the contact allows", "in choosing the cells, any more or less N than a stoichiometric face has was priced at whichever end of the semiconductor's range of chemical potentials favours it least", "AlGaN₂ is an ordered crystal, which stands for the alloy with equal parts", "the search could add or remove outer atoms, so the element that meets the contact needn't be the one that usually ends this face"], "electron_barrier_eV": 2.11, "hole_barrier_eV": 2.07, "hse06_band_gap_eV": 4.18, "interface_energy_J_per_m2": 2.74, "interface_energy_with_no_reservoir_J_per_m2": 2.88, "values_are": "means over the cells", "cells_without_a_result": 0, "barrier_standard_error_eV": 0.27, "barrier_standard_error_is": "from the 0.27 eV by which such a contact's cells usually scatter", "chemical_potentials_against_the_elements_eV": {"Al": -2.6, "Ga": -0.65, "N": -0.65, "Re": -0.15, "B": -0.45}, "cells": [{"contact_face": "(001)", "contact_strains_percent": [3.2, -1.8], "area_angstrom2": 68.5, "formula": "Al32B26Ga40N72Re70", "electron_barrier_eV": 2.11, "hole_barrier_eV": 2.07, "interface_energy_J_per_m2": 2.74, "rough_electron_barrier_at_the_opposite_face_eV": 1.4, "k_mesh": [4, 4, 1], "largest_force_eV_per_angstrom": 0.017, "relaxation_settled": true, "thickest_mixed_layer_angstrom": 0.0, "contact_atoms": 96, "contact_atoms_over_3.6_angstrom_from_the_semiconductors": 68, "structure_from_the_learned_potential": {"lattice_angstrom": [[-6.291, 0.0, 0.0], [3.145, -10.896, 0.0], [2.441, 0.159, 40.82]], "species": ["Re", "Re", "Re", "Re", "Re", "Re", "Re", "Re", "Re", "Re", "B", "B", "B", "Re", "Re", "Re", "Re", "Re", "B", "B", "B", "N", "N", "N", "N", "N", "N", "N", "N", "Ga", "Ga", "Ga", "Ga", "Ga", "Ga", "Ga", "Ga", "N", "N", "N", "N", "N", "N", "N", "N", "Al", "Al", "Al", "Al", "Al", "Al", "Al", "Al", "N", "N", "N", "N", "N", "N", "N", "N", "Ga", "Ga", "Ga", "Ga", "Ga", "Ga", "Ga", "Ga", "N", "N", "N", "N", "N", "N", "N", "N", "Al", "Al", "Al", "Al", "Al", "Al", "Al", "Al", "N", "N", "N", "N", "N", "N", "N", "N", "Ga", "Ga", "Ga", "Ga", "Ga", "Ga", "Ga", "Ga", "N", "N", "N", "N", "N", "N", "N", "N", "Al", "Al", "Al", "Al", "Al", "Al", "Al", "Al", "N", "N", "N", "N", "N", "N", "N", "N", "Ga", "Ga", "Ga", "Ga", "Ga", "Ga", "Ga", "Ga", "N", "N", "N", "N", "N", "N", "N", "N", "Al", "Al", "Al", "Al", "Al", "Al", "Al", "Al", "N", "N", "N", "N", "N", "N", "N", "N", "Ga", "Ga", "Ga", "Ga", "Ga", "Ga", "Ga", "Ga", "Re", "Re", "Re", "Re", "Re", "Re", "Re", "Re", "Re", "Re", "B", "B", "B", "B", "B", "Re", "Re", "Re", "Re", "Re", "Re", "Re", "Re", "Re", "Re", "B", "B", "B", "B", "B", "Re", "Re", "Re", "Re", "Re", "Re", "Re", "Re", "Re", "Re", "Re", "Re", "Re", "Re", "Re", "Re", "Re", "Re", "Re", "Re", "B", "B", "B", "B", "B", "Re", "Re", "Re", "Re", "Re", "Re", "Re", "Re", "Re", "Re", "B", "B", "B", "B", "B", "Re", "Re", "Re", "Re", "Re"], "cartesian_positions_angstrom": [[-1.094, -5.102, -14.88], [0.879, -7.304, -14.851], [-4.669, -0.726, -14.855], [-3.49, -9.529, -14.821], [-2.85, -2.922, -14.857], [-0.217, -2.329, -13.819], [-4.931, -4.455, -13.804], [-2.685, -7.053, -13.751], [-2.146, -0.484, -13.63], [-0.81, -9.226, -13.601], [1.748, -6.448, -12.926], [-0.814, -4.14, -12.893], [-2.744, -8.927, -12.772], [-0.361, -6.281, -12.627], [-4.124, -2.228, -12.593], [-6.014, -0.108, -12.553], [1.469, -8.579, -12.543], [-2.828, -4.848, -12.494], [-1.749, -2.839, -12.069], [-3.547, -0.019, -11.996], [-1.458, -7.983, -11.865], [-1.558, -2.687, -10.574], [-4.654, -2.685, -10.583], [-0.008, -5.552, -10.586], [-3.116, -5.363, -10.559], [-0.079, -10.861, -10.518], [-6.267, -0.044, -10.517], [1.574, -8.247, -10.509], [-1.624, -8.159, -10.412], [0.056, -3.673, -10.01], [1.591, -6.376, -9.938], [-1.596, -0.882, -9.912], [-3.167, -9.136, -9.819], [-3.138, -3.577, -9.806], [-1.58, -6.31, -9.805], [-0.019, -9.069, -9.796], [-4.743, -0.942, -9.784], [0.014, -3.637, -7.994], [-1.584, -0.904, -7.943], [1.59, -6.359, -7.95], [-3.138, -3.626, -7.888], [-3.149, -9.092, -7.881], [-0.007, -9.082, -7.873], [-1.578, -6.351, -7.877], [-4.725, -0.914, -7.862], [0.016, -5.442, -7.345], [-1.549, -2.725, -7.341], [1.574, -8.163, -7.31], [-4.728, -2.737, -7.311], [-3.151, -5.449, -7.307], [-0.015, -0.006, -7.297], [-3.146, -0.007, -7.294], [-1.582, -8.17, -7.292], [-1.576, -8.172, -5.42], [-3.149, -5.446, -5.43], [-4.722, -2.73, -5.433], [1.57, -8.166, -5.431], [0.004, -5.444, -5.454], [-1.564, -2.725, -5.453], [-3.145, -0.004, -5.422], [-0.008, -0.002, -5.423], [-3.151, -9.079, -4.749], [1.57, -6.351, -4.752], [-0.0, -3.635, -4.753], [0.0, -9.079, -4.75], [-1.569, -6.35, -4.757], [-3.141, -3.629, -4.759], [-4.722, -0.911, -4.752], [-1.574, -0.915, -4.748], [-3.145, -9.08, -2.798], [1.573, -6.356, -2.798], [0.0, -3.632, -2.798], [0.0, -9.08, -2.798], [-1.573, -6.356, -2.798], [-3.145, -3.632, -2.798], [-4.718, -0.908, -2.798], [-1.573, -0.908, -2.798], [-1.573, -8.172, -2.226], [-3.145, -5.448, -2.226], [-4.718, -2.724, -2.226], [1.573, -8.172, -2.226], [0.0, -5.448, -2.226], [-1.573, -2.724, -2.226], [-3.145, 0.0, -2.226], [0.0, 0.0, -2.226], [-1.573, -8.172, -0.334], [-3.145, -5.448, -0.334], [-4.718, -2.724, -0.334], [1.573, -8.172, -0.334], [0.0, -5.448, -0.334], [-1.573, -2.724, -0.334], [-3.145, 0.0, -0.334], [0.0, 0.0, -0.334], [-3.145, -9.08, 0.334], [1.573, -6.356, 0.334], [0.0, -3.632, 0.334], [0.0, -9.08, 0.334], [-1.573, -6.356, 0.334], [-3.145, -3.632, 0.334], [-4.718, -0.908, 0.334], [-1.573, -0.908, 0.334], [-3.145, -9.08, 2.3], [1.573, -6.356, 2.3], [0.0, -3.632, 2.3], [0.0, -9.08, 2.3], [-1.573, -6.356, 2.3], [-3.145, -3.632, 2.3], [-4.718, -0.908, 2.3], [-1.573, -0.908, 2.3], [-1.573, -8.172, 2.872], [-3.145, -5.448, 2.872], [-4.718, -2.724, 2.872], [1.573, -8.172, 2.872], [0.0, -5.448, 2.872], [-1.573, -2.724, 2.872], [-3.145, 0.0, 2.872], [0.0, 0.0, 2.872], [-1.575, -8.166, 4.774], [-3.146, -5.442, 4.771], [-4.717, -2.724, 4.767], [1.572, -8.172, 4.767], [-0.002, -5.449, 4.774], [-1.578, -2.726, 4.778], [-3.15, 0.001, 4.776], [0.001, -0.004, 4.766], [-3.148, -9.084, 5.414], [1.576, -6.357, 5.419], [0.004, -3.631, 5.42], [0.0, -9.075, 5.423], [-1.578, -6.348, 5.43], [-3.154, -3.631, 5.435], [-4.722, -0.914, 5.425], [-1.571, -0.905, 5.421], [0.012, -3.632, 7.389], [1.585, -6.36, 7.386], [-3.146, -9.092, 7.378], [-4.724, -0.92, 7.402], [-1.567, -0.902, 7.396], [-0.0, -9.07, 7.403], [-3.161, -3.629, 7.426], [-1.582, -6.342, 7.42], [-3.154, -0.003, 7.922], [-1.56, -2.727, 7.921], [-1.594, -8.175, 7.923], [0.026, -5.446, 7.943], [-3.168, -5.444, 7.978], [1.595, -8.168, 7.959], [-3.136, -10.893, 7.968], [-4.737, -2.72, 7.997], [-1.546, -2.725, 9.802], [-3.169, 0.001, 9.821], [0.048, -5.457, 9.822], [1.618, -8.164, 9.85], [-1.643, -8.179, 9.832], [-3.115, -10.872, 9.882], [-3.212, -5.439, 9.933], [-4.758, -2.709, 9.95], [-1.56, -6.324, 10.375], [-0.026, -9.032, 10.391], [-1.605, -0.909, 10.46], [-3.107, -3.549, 10.468], [-0.096, -3.722, 10.643], [-4.691, -0.846, 10.625], [-3.161, -9.081, 10.696], [1.502, -6.424, 10.738], [-2.776, -5.148, 12.461], [-4.741, -2.842, 12.457], [-0.831, -7.386, 12.594], [-0.31, -0.676, 12.631], [1.012, -9.544, 12.675], [-2.308, -2.606, 13.572], [-0.401, -4.693, 13.57], [1.523, -6.864, 13.577], [-2.863, -9.075, 13.62], [-4.14, -0.42, 13.634], [-4.446, -4.62, 13.758], [-2.556, -6.848, 13.816], [-0.074, -2.466, 13.848], [-0.699, -9.098, 13.917], [-1.97, -0.383, 13.95], [-2.626, -4.913, 15.115], [-0.717, -7.08, 15.14], [-4.51, -2.727, 15.134], [-0.083, -0.52, 15.181], [1.183, -9.237, 15.183], [1.055, -5.359, 15.916], [-0.845, -3.201, 15.918], [-3.334, -7.529, 15.952], [-2.722, -1.042, 15.962], [-1.445, -9.731, 15.981], [-1.537, -7.819, 17.263], [-3.437, -5.642, 17.245], [0.361, -10.005, 17.268], [0.966, -3.47, 17.237], [-0.901, -1.288, 17.259], [-3.103, -3.41, 17.416], [-4.979, -1.231, 17.438], [-1.218, -5.577, 17.407], [2.572, -9.929, 17.45], [0.678, -7.745, 17.43], [1.2, -5.202, 18.642], [-0.682, -3.03, 18.639], [-3.194, -7.371, 18.664], [-2.556, -0.842, 18.662], [-1.296, -9.551, 18.672], [-0.616, -6.987, 19.739], [-2.512, -4.812, 19.726], [1.273, -9.164, 19.747], [-4.403, -2.631, 19.731], [0.01, -0.451, 19.744], [-2.602, -8.781, 20.988], [1.794, -6.603, 20.981], [-3.87, -0.058, 20.976], [-0.098, -4.428, 20.965], [-1.987, -2.251, 20.959], [-4.181, -4.374, 21.119], [0.22, -2.194, 21.13], [-2.289, -6.561, 21.115], [-1.656, -0.019, 21.132], [-0.387, -8.727, 21.141], [-0.491, -6.84, 22.439], [-2.386, -4.681, 22.417], [1.416, -9.026, 22.436], [-4.267, -2.471, 22.411], [0.15, -0.291, 22.428], [1.29, -5.114, 23.262], [-0.598, -2.958, 23.258], [-3.092, -7.291, 23.283], [-2.47, -0.766, 23.259], [-1.203, -9.465, 23.283], [-1.29, -7.579, 24.611], [-3.218, -5.389, 24.583], [0.615, -9.773, 24.554], [1.221, -3.188, 24.514], [-0.646, -1.062, 24.517], [-2.862, -3.139, 24.679], [-4.732, -0.958, 24.734], [-1.013, -5.338, 24.741], [2.841, -9.718, 24.806], [0.924, -7.55, 24.74]]}, "structure_relaxed_in_r2scan": {"lattice_angstrom": [[-6.291, 0.0, 0.0], [3.145, -10.896, 0.0], [2.602, 0.23, 40.87]], "species": ["Re", "Re", "Re", "Re", "Re", "Re", "Re", "Re", "Re", "Re", "B", "B", "B", "Re", "Re", "Re", "Re", "Re", "B", "B", "B", "N", "N", "N", "N", "N", "N", "N", "N", "Ga", "Ga", "Ga", "Ga", "Ga", "Ga", "Ga", "Ga", "N", "N", "N", "N", "N", "N", "N", "N", "Al", "Al", "Al", "Al", "Al", "Al", "Al", "Al", "N", "N", "N", "N", "N", "N", "N", "N", "Ga", "Ga", "Ga", "Ga", "Ga", "Ga", "Ga", "Ga", "N", "N", "N", "N", "N", "N", "N", "N", "Al", "Al", "Al", "Al", "Al", "Al", "Al", "Al", "N", "N", "N", "N", "N", "N", "N", "N", "Ga", "Ga", "Ga", "Ga", "Ga", "Ga", "Ga", "Ga", "N", "N", "N", "N", "N", "N", "N", "N", "Al", "Al", "Al", "Al", "Al", "Al", "Al", "Al", "N", "N", "N", "N", "N", "N", "N", "N", "Ga", "Ga", "Ga", "Ga", "Ga", "Ga", "Ga", "Ga", "N", "N", "N", "N", "N", "N", "N", "N", "Al", "Al", "Al", "Al", "Al", "Al", "Al", "Al", "N", "N", "N", "N", "N", "N", "N", "N", "Ga", "Ga", "Ga", "Ga", "Ga", "Ga", "Ga", "Ga", "Re", "Re", "Re", "Re", "Re", "Re", "Re", "Re", "Re", "Re", "B", "B", "B", "B", "B", "Re", "Re", "Re", "Re", "Re", "Re", "Re", "Re", "Re", "Re", "B", "B", "B", "B", "B", "Re", "Re", "Re", "Re", "Re", "Re", "Re", "Re", "Re", "Re", "Re", "Re", "Re", "Re", "Re", "Re", "Re", "Re", "Re", "Re", "B", "B", "B", "B", "B", "Re", "Re", "Re", "Re", "Re", "Re", "Re", "Re", "Re", "Re", "B", "B", "B", "B", "B", "Re", "Re", "Re", "Re", "Re"], "cartesian_positions_angstrom": [[-1.082, -5.081, -14.918], [0.86, -7.302, -14.85], [-4.678, -0.725, -14.83], [-3.493, -9.49, -14.811], [-2.852, -2.91, -14.83], [-0.235, -2.332, -13.839], [-4.926, -4.506, -13.834], [-2.719, -7.035, -13.791], [-2.153, -0.4, -13.678], [-0.841, -9.219, -13.621], [1.721, -6.46, -12.861], [-0.803, -4.154, -12.89], [-2.771, -8.918, -12.766], [-0.394, -6.295, -12.663], [-4.132, -2.221, -12.634], [-6.06, -0.108, -12.58], [1.425, -8.599, -12.567], [-2.848, -4.844, -12.536], [-1.738, -2.847, -12.081], [-3.517, -0.038, -11.979], [-1.463, -7.981, -11.843], [-1.558, -2.693, -10.576], [-4.644, -2.678, -10.569], [-0.028, -5.544, -10.543], [-3.131, -5.374, -10.533], [-0.082, -10.867, -10.503], [-6.266, -0.036, -10.521], [1.554, -8.254, -10.502], [-1.628, -8.158, -10.391], [0.062, -3.67, -10.024], [1.578, -6.375, -9.947], [-1.595, -0.886, -9.922], [-3.184, -9.133, -9.825], [-3.137, -3.59, -9.82], [-1.596, -6.304, -9.796], [-0.03, -9.074, -9.788], [-4.754, -0.945, -9.789], [0.015, -3.634, -7.981], [-1.581, -0.902, -7.936], [1.587, -6.362, -7.932], [-3.134, -3.624, -7.878], [-3.151, -9.092, -7.869], [-0.008, -9.082, -7.857], [-1.583, -6.353, -7.854], [-4.723, -0.91, -7.849], [0.014, -5.441, -7.352], [-1.548, -2.725, -7.346], [1.574, -8.161, -7.31], [-4.725, -2.735, -7.319], [-3.154, -5.447, -7.309], [-0.013, -0.004, -7.3], [-3.144, -0.008, -7.296], [-1.585, -8.17, -7.291], [-1.576, -8.172, -5.408], [-3.149, -5.444, -5.42], [-4.72, -2.729, -5.427], [1.571, -8.165, -5.42], [0.005, -5.442, -5.446], [-1.562, -2.723, -5.445], [-3.142, -0.004, -5.413], [-0.006, -0.002, -5.415], [-3.151, -9.078, -4.752], [1.57, -6.349, -4.756], [0.002, -3.635, -4.759], [0.001, -9.079, -4.754], [-1.569, -6.348, -4.763], [-3.14, -3.628, -4.764], [-4.721, -0.912, -4.758], [-1.572, -0.915, -4.752], [-3.145, -9.08, -2.798], [1.573, -6.356, -2.798], [0.0, -3.632, -2.798], [0.0, -9.08, -2.798], [-1.573, -6.356, -2.798], [-3.145, -3.632, -2.798], [-4.718, -0.908, -2.798], [-1.573, -0.908, -2.798], [-1.573, -8.172, -2.226], [-3.145, -5.448, -2.226], [-4.718, -2.724, -2.226], [1.573, -8.172, -2.226], [0.0, -5.448, -2.226], [-1.573, -2.724, -2.226], [-3.145, 0.0, -2.226], [0.0, 0.0, -2.226], [-1.573, -8.172, -0.334], [-3.145, -5.448, -0.334], [-4.718, -2.724, -0.334], [1.573, -8.172, -0.334], [0.0, -5.448, -0.334], [-1.573, -2.724, -0.334], [-3.145, 0.0, -0.334], [0.0, 0.0, -0.334], [-3.145, -9.08, 0.334], [1.573, -6.356, 0.334], [0.0, -3.632, 0.334], [0.0, -9.08, 0.334], [-1.573, -6.356, 0.334], [-3.145, -3.632, 0.334], [-4.718, -0.908, 0.334], [-1.573, -0.908, 0.334], [-3.145, -9.08, 2.3], [1.573, -6.356, 2.3], [0.0, -3.632, 2.3], [0.0, -9.08, 2.3], [-1.573, -6.356, 2.3], [-3.145, -3.632, 2.3], [-4.718, -0.908, 2.3], [-1.573, -0.908, 2.3], [-1.573, -8.172, 2.872], [-3.145, -5.448, 2.872], [-4.718, -2.724, 2.872], [1.573, -8.172, 2.872], [0.0, -5.448, 2.872], [-1.573, -2.724, 2.872], [-3.145, 0.0, 2.872], [0.0, 0.0, 2.872], [-1.579, -8.166, 4.766], [-3.149, -5.446, 4.763], [-4.722, -2.724, 4.76], [1.566, -8.171, 4.762], [-0.008, -5.447, 4.764], [-1.58, -2.72, 4.764], [-3.152, 0.005, 4.765], [-0.007, 0.001, 4.759], [-3.152, -9.08, 5.426], [1.568, -6.354, 5.425], [-0.006, -3.629, 5.426], [-0.007, -9.074, 5.436], [-1.58, -6.351, 5.44], [-3.152, -3.632, 5.432], [-4.728, -0.908, 5.424], [-1.579, -0.903, 5.432], [-0.009, -3.627, 7.38], [1.564, -6.356, 7.377], [-3.158, -9.085, 7.38], [-4.736, -0.912, 7.378], [-1.585, -0.9, 7.392], [-0.015, -9.07, 7.401], [-3.159, -3.633, 7.395], [-1.587, -6.347, 7.411], [-3.171, -0.0, 7.954], [-1.579, -2.72, 7.963], [-1.604, -8.172, 7.967], [0.009, -5.437, 7.973], [-3.178, -5.447, 7.979], [1.576, -8.164, 7.977], [-3.152, -10.892, 7.979], [-4.735, -2.721, 7.966], [-1.584, -2.708, 9.844], [-3.212, 0.001, 9.841], [0.02, -5.422, 9.85], [1.584, -8.151, 9.854], [-1.652, -8.169, 9.871], [-3.142, -10.876, 9.871], [-3.219, -5.45, 9.894], [-4.737, -2.717, 9.862], [-1.585, -6.303, 10.444], [-0.044, -9.042, 10.473], [-1.634, -0.873, 10.535], [-3.144, -3.596, 10.515], [-0.056, -3.631, 10.644], [-4.741, -0.914, 10.608], [-3.196, -9.089, 10.706], [1.491, -6.397, 10.741], [-2.779, -5.174, 12.633], [-4.737, -2.94, 12.65], [-0.821, -7.416, 12.673], [-0.285, -0.816, 12.73], [1.045, -9.628, 12.732], [-2.278, -2.681, 13.66], [-0.402, -4.798, 13.634], [1.507, -6.98, 13.618], [-2.878, -9.199, 13.645], [-4.132, -0.514, 13.674], [-4.498, -4.736, 13.9], [-2.586, -6.965, 13.887], [-0.097, -2.564, 13.996], [-0.696, -9.185, 13.947], [-1.97, -0.449, 14.029], [-2.605, -4.969, 15.181], [-0.697, -7.134, 15.188], [-4.47, -2.771, 15.204], [-0.047, -0.566, 15.236], [1.213, -9.295, 15.229], [1.052, -5.466, 15.966], [-0.847, -3.314, 15.985], [-3.325, -7.626, 15.99], [-2.712, -1.128, 16.016], [-1.432, -9.821, 16.012], [-1.473, -7.861, 17.277], [-3.375, -5.684, 17.266], [0.427, -10.048, 17.277], [1.029, -3.51, 17.254], [-0.841, -1.339, 17.263], [-3.044, -3.429, 17.532], [-4.917, -1.242, 17.544], [-1.162, -5.606, 17.516], [2.638, -9.951, 17.548], [0.738, -7.774, 17.524], [1.3, -5.214, 18.69], [-0.574, -3.033, 18.693], [-3.094, -7.388, 18.698], [-2.45, -0.849, 18.704], [-1.195, -9.567, 18.701], [-0.587, -6.989, 19.802], [-2.478, -4.815, 19.802], [1.31, -9.168, 19.807], [-4.359, -2.64, 19.807], [0.055, -0.451, 19.81], [-2.518, -8.79, 20.988], [1.878, -6.607, 20.985], [-3.782, -0.056, 20.995], [-0.018, -4.434, 20.982], [-1.9, -2.252, 20.99], [-4.103, -4.347, 21.24], [0.303, -2.164, 21.24], [-2.207, -6.525, 21.238], [-1.566, 0.011, 21.236], [-0.308, -8.69, 21.246], [-0.371, -6.769, 22.502], [-2.268, -4.596, 22.499], [1.536, -8.964, 22.489], [-4.145, -2.394, 22.482], [0.273, -0.22, 22.501], [1.383, -5.093, 23.291], [-0.488, -2.92, 23.296], [-2.988, -7.276, 23.31], [-2.355, -0.723, 23.296], [-1.093, -9.422, 23.32], [-1.181, -7.53, 24.615], [-3.106, -5.342, 24.56], [0.733, -9.72, 24.573], [1.353, -3.137, 24.523], [-0.526, -1.016, 24.55], [-2.73, -3.025, 24.766], [-4.598, -0.861, 24.799], [-0.895, -5.26, 24.823], [2.96, -9.609, 24.849], [1.046, -7.472, 24.802]]}}], "notes_on_the_results": {"notes": ["the search could add or remove atoms at the chemical potentials given, as if from a reservoir, and the interface energy includes what that gained; had the two crystals been their only source, with pure elements left over or the alloy's proportions shifted, the same cells would give 2.88 J/m², or less if those elements reacted in turn"]}, "run_times": ["structure search with the learned potential PET-MAD, 3 runs (167 to 240 atoms): 638 to 1,341 s each on 16 vCPUs (AMD EPYC, Intel Xeon).", "r²SCAN relaxation in our DFT code (240 atoms): 562 s on 16 vCPUs (Intel Xeon).", "r²SCAN single point in our DFT code (240 atoms): 1,018 s on 60 vCPUs (Intel Xeon)."]}